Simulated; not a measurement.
{"formula": "WB4", "space_group": "P6_3/mmc", "property": "relaxed structure and ground state", "method": {"name": "r²SCAN", "program": "VASP 6.6.1", "in_general": "The crystal is relaxed with density functional theory in VASP, a plane-wave PAW code, using r²SCAN, a meta-GGA functional, with spin. DFT starts from a learned potential's guess (PET-MAD or PET-OMat) where that lies near the starting structure, and from the starting structure too where the guess goes far. A few collinear magnetic orders are tried wherever a moment survives, and the relaxation keeps the starting symmetry unless such an order lowers it. All this is at 0 K, for perfectly ordered crystals, without zero-point energy, spin–orbit coupling, a Hubbard U or long-range dispersion forces. VASP gives the energies, forces and stresses, and our own optimiser moves the atoms and the cell, with the stress corrected for the finite cutoff.", "caveats": ["Two compounds called WB₄ have this group. This is the stoichiometric one, made under high pressure, and a model of the usual one, which is about WB₄.₂, is calculated apart."]}, "values": {"volume_Å3_per_atom": 8.26, "density_g_per_cm3": 9.14, "formation_energy_eV_per_atom": -0.243, "cohesive_energy_eV_per_atom": 6.77, "band_gap_eV": 0.0, "magnetic_order": "none"}, "structure": {"cell": {"a": 2.95, "c": 10.952}, "sites": [["W", "2c", "1/3", "2/3", 0.25], ["B", "4f", "1/3", "2/3", 0.0457], ["B", "4f", "1/3", "2/3", 0.6112]], "relaxed_in": "r²SCAN", "starting_structure": "a calculated one from the Open Quantum Materials Database", "before_relaxation": {"space_group": "P6_3/mmc", "cell": {"a": 2.951, "c": 10.999}, "sites": [["W", "2c", "1/3", "2/3", 0.25], ["B", "4f", "1/3", "2/3", 0.0454], ["B", "4f", "1/3", "2/3", 0.6109]]}}, "notes_on_the_results": {"notes": ["Relaxed WB₄: space group P6_3/mmc, 10 atoms in the primitive cell, 8.26 Å³ per atom, 9.14 g/cm³", "Neighbours: W has 8 B (2 at 2.24 and 6 at 2.28 Å) and 6 W at 2.95 Å. B1 has 7 B (1 at 1.72, 3 at 1.85 and 3 at 1.98 Å) and 1 W at 2.24 Å. B2 has 4 B (1 at 1.72 and 3 at 1.85 Å) and 3 W at 2.28 Å.", "Formation energy: −0.243 eV per atom, from bcc W (space group Im-3m) and α-rhombohedral B (space group R-3m).", "Magnetism: no moments survive from a start with parallel spins.", "Band gap (r²SCAN): none, so it is a metal. Its electrons could fill whole bands, but these overlap the next by at least 0.91 eV. The density of states at the Fermi level, averaged over about 0.1 eV, is 0.09 per eV per atom."]}, "run_times": {"this_calculation": ["The learned potential PET-MAD, first guess at the structure, which DFT may not use (10 atoms): 15 s on 4 vCPUs (AMD EPYC).", "VASP, r²SCAN single point, 2 runs (10 atoms): 65 s (72 k-points, spin-polarised, light settings) and 2.0 min (784 k-points) on 4 vCPUs (AMD EPYC).", "The learned potential PET-OMat, finite-difference Hessian to precondition DFT's relaxation, 2 runs (10 atoms): 8 to 9 s each on 4 vCPUs (AMD EPYC).", "VASP, r²SCAN relaxation (10 atoms, 300 k-points, 3 steps): 3.0 min on 4 vCPUs (AMD EPYC).", "VASP, r²SCAN relaxation (10 atoms, 784 k-points, 2 steps): 64 s on 16 vCPUs (AMD EPYC).", "VASP, r²SCAN single point with band energies (10 atoms, 676 k-points, bands at 125 k-points): 3.0 min on 4 vCPUs (AMD EPYC).", "Together these used 55 vCPU-minutes."]}}